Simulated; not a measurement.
{"formula": "CrO2", "space_group": "P4_2/mnm", "property": "sound speeds, the Debye temperature, and rough estimates of the thermal conductivity", "method": {"name": "Christoffel's equation for sound, starting from the crystal as relaxed in LDA", "program": "dft", "run_in": "LDA", "by_quantity": ["Debye temperature, longitudinal speed of sound, transverse speed of sound: LDA, from the elastic constants"], "in_general": "The elastic constants, from strained cells in the ground state's own method, give the speeds and the Debye temperature. Cahill's model gives the conductivity of a glass, and Slack's formula a rough one for the crystal, with no scattering calculated and the anharmonicity guessed from Poisson's ratio. In our test on 51 measured crystals, with r²SCAN's elastic constants, Slack's was typically off by a factor of 2.6, either way. The ground state's own program gives the stresses. Our own scripts fit the elastic constants to them, and apply the published formulas.", "caveats": ["The ground state's runs didn't search the filling of the open d or f shell, so a state of lower energy, perhaps with a gap, may have been missed."]}, "structure": {"cell": {"a": 4.352, "c": 2.856}, "sites": [["Cr", "2a", 0, 0, 0], ["O", "4f", 0.303, 0.303, 0]], "relaxed_in": "LDA", "starting_structure": "a measured one from the Crystallography Open Database"}, "values": {"longitudinal_sound_speed_of_a_polycrystal_in_km/s": 9.3, "shear_sound_speed_of_a_polycrystal_in_km/s": 4.88, "Debye_mean_of_the_sound_speeds_in_km/s": 5.34, "highest_sound_speed_in_any_direction_in_km/s": 10.45, "lowest_sound_speed_in_any_direction_in_km/s": 2.68, "acoustic_impedance_of_a_polycrystal_in_MRayl": 47.9, "Debye_temperature_from_the_elastic_constants_in_K": 764, "least_lattice_thermal_conductivity_at_300_K_by_Cahill's_model_in_W/(m_K)": 1.63, "lattice_thermal_conductivity_at_300_K_by_Slack's_formula_in_W/(m_K)": null}, "notes_on_the_results": {"notes": ["Sound, from the elastic constants by the DFT code's LDA: in a polycrystal 9.30 km/s lengthwise and 4.88 in shear, from a bulk modulus of 282 GPa, a shear modulus of 123 GPa and a density of 5.16 g/cm³. Its acoustic impedance is 47.9 MRayl.", "The three waves' speeds in km/s are 8.11, 7.12 and 5.39 along a; 10.19, 5.39 and 5.39 along c. Over all directions they range from 2.68 to 10.45.", "Debye temperature: 764 K, from a mean speed of 5.34 km/s, which is over the single crystal's directions and weights the slowest waves most.", "Cahill's model gives 1.63 W/(m K) at 300 K for the conductivity that its lattice would have as a glass, which is roughly the least that it could have.", "In LDA it is a metal, whose electrons carry and scatter heat, so Slack's estimate is left out."]}, "run_times": {"this_calculation": ["LDA relaxation in a fixed cell for the elastic constants, 5 runs (6 atoms, 6,144 k-points, spin-polarised): from 11 s (2 steps) to 98 s (3 steps) on 16 vCPUs, summing to 4.9 min."]}}